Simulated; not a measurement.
{"formula": "BaPdPtGa2", "space_group": "I-4m2", "property": "relaxed structure and formation energy", "method": {"name": "r²SCAN", "program": "our DFT code", "known_error": "On alloys and other crystals with few anions or none in our tests, it missed measured formation enthalpies by 0.05 eV per atom and volumes by 1.5% on average. Its competing phases and elements may have used any of our builds. Put on one zero, their energies agreed within 0.13 meV per atom in nine of ten, but about one magnetic run in fifty ended in another state."}, "notes": ["A learned potential took the relaxation's first steps, and DFT finished it. No distortion of lower symmetry was looked for, except any that an order of spins or orbitals brings, so the crystal may be unstable against one.", "The values with spin–orbit coupling rest on a further run, with no atom moved. All the others leave it out. In our tests on six compounds, our DFT code and VASP differed by 0.01 eV per atom on average in the coupling's effect on the formation energy.", "The hull is built from a list of measured and predicted phases of these elements, in the same method. Most of those were relaxed by a learned potential and then loosely by DFT, which in a few left the potential's cell as it was.", "In our tests the cohesive energies of 22 transition metals missed by 0.4 eV per atom on average, and a compound carries its elements' errors in proportion.", "The states at the Fermi level are averaged over about 0.1 eV.", "The formation energy is relative to bcc Ba, fcc Pd (ferromagnetic in r²SCAN, unlike the real metal; the moments lower that metal by about 10 meV per Pd atom), fcc Pt and α-Ga.", "Our list of phases has no other structure of this formula, so none was compared."], "structure": {"cell": {"a": 4.429, "c": 11.175}, "sites": [["Ba", "2a", 0, 0, 0], ["Pd", "2c", 0, 0.5, 0.25], ["Pt", "2d", 0, 0.5, 0.75], ["Ga", "4e", 0, 0, 0.356]], "relaxed_in": "r²SCAN", "before_relaxation": {"source": "a calculated one from the Alexandria database", "space_group": "I-4m2", "cell": {"a": 4.489, "c": 11.111}, "sites": [["Ba", "2a", 0, 0, 0], ["Pd", "2c", 0, 0.5, 0.25], ["Pt", "2d", 0, 0.5, 0.75], ["Ga", "4e", 0, 0, 0.3579]]}}, "values": {"formation_energy_eV_per_atom": -0.782, "energy_above_hull_meV_per_atom": 47, "cohesive_energy_eV_per_atom": 4.28, "band_gap_eV": 0.0, "states_at_fermi_level_per_eV_per_atom": 0.45, "unenhanced_sommerfeld_coefficient_mJ_per_K2_per_mol_of_atoms": 1.07, "density_g_per_cm3": 8.76, "volume_Å3_per_atom": 21.92, "magnetic_order": "none", "formation_energy_with_spin_orbit_eV_per_atom": -0.769, "band_gap_with_spin_orbit_eV": 0.0, "states_at_fermi_level_with_spin_orbit_per_eV_per_atom": 0.46, "dimensions_of_bonding": 3, "is_polar": false, "nearest_neighbours_Å": {"Pd–Ga": 2.51, "Pt–Ga": 2.51, "Ba–Ga": 3.52}, "neighbours": {"Ba": "8 Ga at 3.52 Å, 4 Pd at 3.56 Å and 4 Pt at 3.56 Å", "Pd": "4 Ga at 2.51 Å, 4 Pt at 3.13 Å and 4 Ba at 3.56 Å", "Pt": "4 Ga at 2.51 Å, 4 Pd at 3.13 Å and 4 Ba at 3.56 Å", "Ga": "2 Pd at 2.51 Å, 2 Pt at 2.51 Å, 1 Ga at 3.22 Å and 4 Ba at 3.52 Å"}, "lowest_mixture_of_other_formulas": [{"formula": "BaPd2Ga2", "space_group": "P2_1/c", "share_of_atoms": 0.5, "formation_energy_eV_per_atom": -0.739, "structure_is_by_analogy": true}, {"formula": "BaPt2Ga2", "space_group": "P2_1/c", "share_of_atoms": 0.5, "formation_energy_eV_per_atom": -0.92, "structure_is_from": "the Materials Project"}], "energy_above_that_mixture_meV_per_atom": 47}, "notes_on_the_results": {"notes": ["No lower state came from starting with parallel or opposed spins."]}, "run_times": {"relaxation_and_ground_state": ["The learned potential PET-MAD, first guess at the structure, which DFT may not use (5 atoms): 14 s on 4 vCPUs (AMD EPYC).", "Our DFT code, r²SCAN single point, 8 runs: from 8 s (5 atoms, 288 k-points, light settings) to 44 s (10 atoms, 144 k-points, spin-polarised, light settings) on 4 vCPUs (Intel Xeon), summing to 2.9 min.", "Our DFT code, r²SCAN single point (10 atoms, 144 k-points, spin-polarised, light settings): 10 s on 16 vCPUs (AMD EPYC).", "Our DFT code, r²SCAN relaxation, 2 runs (5 atoms, 400 k-points): 12 s (7 steps) and 20 s (2 steps) on 4 vCPUs.", "Our DFT code, r²SCAN relaxation (5 atoms, 864 k-points, 6 steps): 12 s on 16 vCPUs (Intel Xeon).", "Our DFT code, r²SCAN single point with band energies (5 atoms, 400 k-points, bands at 184 k-points): 24 s on 4 vCPUs (Intel Xeon).", "Our DFT code, r²SCAN single point with density of states (5 atoms, 243 k-points, 1,944-point k-mesh for the density of states): 31 s on 4 vCPUs (Intel Xeon).", "Our DFT code, r²SCAN+SOC single point with density of states (5 atoms, 243 k-points, 1,944-point k-mesh for the density of states): 15 s on 16 vCPUs (Intel Xeon).", "Together these used 28 vCPU-minutes."]}}